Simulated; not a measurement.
{"formula": "Cu6InO8", "space_group": "Fm-3m", "property": "magnetic moments under pressure", "method": {"name": "r²SCAN, from cells of slightly less and more volume with the shape and atoms relaxed, at 0 K", "program": "dft", "known_error": "In our tests of r²SCAN on three strongly magnetic metals, the net moment's fall with pressure was within 12% of the measured one in two of them, but three times too small in YFe₂, and in 29 crystals whose d ln m/d ln V was 1 or more, another meta-GGA found no magnetic order in half, and typically differed by a factor of two in the rest."}, "notes": ["Those differ slightly, which adds to the error of any difference between the runs, and can by itself fail a check.", "The remaining notes are on the crystal's structure and ground state.", "Without a U, r²SCAN can turn an insulating oxide or halide with moments into a metal.", "r²SCAN can give a metal moments that are too large, or that the real one lacks, and can choose the wrong order."], "caution": "The crystal's structure or ground state is in some doubt; see the notes after the results.", "structure": {"cell": {"a": 9.143}, "sites": [["Cu", "24d", 0, 0.25, 0.25], ["In", "4a", 0, 0, 0], ["O", "32f", 0.1425, 0.1425, 0.1425]], "relaxed_in": "r²SCAN", "starting_structure": "a calculated one from the Materials Project"}, "values": {"log_moment_slope_with_log_volume": 0.51, "hydrostatic_bulk_modulus_GPa": 151}, "ground_state": {"method": "r²SCAN", "program": "dft", "energy_above_hull_meV_per_atom": 15, "magnetic_order": "ferrimagnetic"}, "notes_on_the_results": {"notes": ["With 2% less and more volume (steps of 0.02 in ln V), and the shape and atoms relaxed, in the same magnetic order, the pressure changes by +3.15 and −2.87 GPa, which is a bulk modulus of 151 GPa.", "The integral of the spin density's size, which is 0.25 μB per atom, changes by −1.04% when squeezed and by +0.99% when stretched, so d ln m/d ln V is 0.51. The net moment changes by −0.017 and +0.015 μB per formula unit.", "The remaining notes are on the crystal's structure and ground state.", "In its magnetic order, a distortion strains the crystal by up to 0.2% and shifts atoms by up to 0.03 Å, which is averaged out in the structure that is given."]}, "run_times": {"this_property": ["r²SCAN relaxation in a fixed cell, 6 runs (15 atoms, 480 k-points, spin-polarised): from 46 s (3 steps) to 5.6 min (5 steps) on 16 vCPUs (AMD EPYC), summing to 16 min.", "r²SCAN relaxation in a fixed cell (15 atoms, 480 k-points, spin-polarised, 5 steps): 14 min on 16 vCPUs (AMD EPYC).", "Together these used 8.0 vCPU-hours."]}}